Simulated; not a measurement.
{"formula": "Na2MoO4", "space_group": "Fd-3m", "property": "electric field gradients and quadrupole couplings", "method": {"name": "r²SCAN", "program": "dft", "known_error": "In our tests on 74 crystals, 83 quadrupole couplings of various elements lay typically 10% from the measured ones, and within 25% four times in five, though small ones can be far off."}, "notes": ["The gradients are for atoms at rest. Vzz is the tensor's principal value of largest size. A coupling is the size of eQVzz/h, for the isotope's tabulated quadrupole moment Q (Stone, IAEA, INDC(NDS)-0833, 2021).", "The remaining notes are on the crystal's structure and ground state.", "In a wide-gap oxide of Ti, V, Nb, Ta, Mo or W, the gap in r²SCAN is typically 0 to 15% below the measured edge of absorption, by our tests."], "values": {"sites": {"Na": {"Vzz_1e21_V_per_m2": 1.01, "asymmetry": 0.0, "Vzz_axis": "along ⟨111⟩", "isotope": "23Na", "quadrupole_coupling_size_MHz": 2.53, "highest_NQR_line_MHz": 1.27}, "Mo": {"Vzz_1e21_V_per_m2": 0.0}, "O": {"Vzz_1e21_V_per_m2": 2.55, "asymmetry": 0.0, "isotope": "17O", "quadrupole_coupling_size_MHz": 1.58, "highest_NQR_line_MHz": 0.473}}}, "structure": {"origin_choice": 2, "cell": {"a": 9.067}, "sites": [["Na", "16c", 0, 0, 0], ["Mo", "8b", 0.375, 0.375, 0.375], ["O", "32e", 0.2621, 0.2621, 0.2621]], "relaxed_in": "r²SCAN", "starting_structure": "a measured one from the Crystallography Open Database"}, "ground_state": {"method": "r²SCAN", "program": "dft", "energy_above_hull_meV_per_atom": 0, "magnetic_order": "none"}, "notes_on_the_results": {"notes": ["Among the atoms of Na, Vzz lies along 4 different directions."]}, "run_times": {"this_property": ["r²SCAN single point with electric field gradients (14 atoms, 6×6×6 k-mesh): 6 s on 4 vCPUs (AMD EPYC)."]}}